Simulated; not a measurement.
{"step": "HF* + O* → OH* + F*", "face": "Ir(111)", "about": "Part of a network of reactions for the thermal atomic layer deposition of Ir on itself. The slab was cut from the crystal at rev-vdW-DF2's lattice (a = 3.859 Å), and is 11.1 Å thick, with its lowest 67% of atoms held. In rev-vdW-DF2's tests of this slab with Cl, CO and an adatom, a finer k-mesh than the energies' moved an energy of adsorption by up to 0.02 eV (1.0%), a wider cell (where the site was the same) by 0.05 eV (2.3%), and more held layers by 0.06 eV (2.9%), where the percentages are of those energies' mean size.", "method": "Plane-wave PAW DFT in our DFT code. rev-vdW-DF2 made the structures and vibrations, from starts that learned potentials proposed, and r²SCAN+rVV10, optB88-vdW and RPBE are single points on those structures. optB88-vdW is close kin to rev-vdW-DF2, so their agreement shows little, and RPBE has no dispersion, so it binds large fragments too weakly. A star marks what is adsorbed. Each fragment is alone in its cell on a clean face, where a film that grows is crowded and rough. Energies are electronic, with no zero-point energy unless they say so. The slab is Ir96, with its lowest 64 atoms held, in a cell of 1.03 nm² by 27.5 Å, with a dipole correction. Its k-mesh is 2×2 shifted for structures and 3×3 shifted for energies, which are extrapolated from a Gaussian smearing of 0.2 eV. Each energy had a search for lower electronic states. rev-vdW-DF2's also tested for a magnet, and the other methods have spin only where it found one. Wavenumbers are with the slab held still, so by the reduced mass the stretch of a bond to one of its atoms is too low, by up to about half where that atom is much the lighter. Reactants and products are each at their lowest found, and apart, from runs that aren't among those timed here. Atoms count as bonded within 1.22 times the sum of their covalent radii plus 0.1 Å, and hollows of different stacking aren't told apart.", "search": "The learned potential PET-MAD began 18 scans and 40 guesses with the bonds half made, and refined the lowest, which it also tried at 24 other places. Another learned potential climbed from 32 copies of the lowest tops. DFT tried 1 of the lowest paths, and a lower one may exist. Moves between sites and conformers are taken to be faster than the step. One calculator jumped between all these structures, which is the likely cause of any warning on its trajectory's energy.", "known_errors": ["Against 15 barriers of small molecules on Ru, Rh, Ir and NiAl, derived from measurements (three are those of functionals that match molecular beams, one of them RPBE), the mean absolute error was 0.41 eV (46% of the mean size) in rev-vdW-DF2, 0.50 (55%) in r²SCAN+rVV10, 0.35 (39%) in optB88-vdW and 0.16 (18%) in RPBE. On average rev-vdW-DF2 put the 7 from the gas 0.56 eV (77%) too low, the 5 splittings on the surface 0.29 eV (31%) too low and the 3 recombinations 0.28 eV (22%) too high. In rev-vdW-DF2, 29 differences between them of over 0.2 eV (0.87 on average) were 58% off, and 86% had the right sign. So rev-vdW-DF2 missed our pass mark (0.2 eV and 25%, with differences under 50% off and 85% right in sign). RPBE met it. Trends between faces are barely tested. No measured case had a halogen, a precursor or a large ligand, or was on Mo or a silicide.", "A random 162 steps were searched again on PET-MAD alone, about three times as hard and from another seed. In rev-vdW-DF2 its top was over 0.1 eV lower (about 14% of a typical barrier) in 24, and that much higher in 11. Only 10 of the lower ones were converged saddles that lead to the products, and those were at most 0.5 eV lower.", "As a test of the program alone, VASP made r²SCAN+rVV10 single points on the same structures for 1099 steps of smaller fragments without spin. Its barriers differed from our DFT code's by a mean 0.004 eV (0.6% of their mean size), and by at most 0.03."], "outcome": "The top is a saddle that was converged on DFT's forces, with a negative curvature along its mode. DFT relaxations from its two sides gave the structures before and after it. Those could stop at 0.05 eV/Å, so either may be a shelf and no true minimum.", "top_above_the_reactants_eV": {"rev-vdW-DF2": 0.11, "r²SCAN+rVV10": 0.03, "optB88-vdW": 0.12, "RPBE": 0.36, "range": "0.33 eV, 213% of their mean size (0.09 eV without RPBE)"}, "reaction_energy_eV": {"rev-vdW-DF2": 0.18, "r²SCAN+rVV10": 0.05, "optB88-vdW": 0.15, "RPBE": 0.35, "range": "0.30 eV, 164% of their mean size (0.13 eV without RPBE)", "signs": "agree"}, "rates": {"about": "By transition-state theory, at kT/h over the highest in free energy of the top and the two sides, with no tunnelling, diffusion or count of equivalent paths. Where two fragments meet, a constant is per site, and is to be multiplied by both coverages. The adsorbate's atoms vibrate harmonically on a rigid slab, with imaginary modes and those under 50 cm⁻¹ raised to that, which understates the entropy of what is loosely bound.", "°C": [200, 300, 400], "forward": {"rev-vdW-DF2_zero_point_change_to_the_top_eV": 0.0, "rev-vdW-DF2_prefactor_over_the_top_at_300_°C_per_s": "7.8e+10", "log10_rate_constant_per_s": {"rev-vdW-DF2": [9.1, 9.5, 9.8], "r²SCAN+rVV10": [10.3, 10.6, 10.6], "optB88-vdW": [9.4, 9.8, 9.9], "RPBE": [7.2, 7.7, 8.1], "range": [3.1, 2.9, 2.5], "range_without_RPBE": [1.2, 1.1, 0.8]}}, "backward": {"rev-vdW-DF2_zero_point_change_to_the_top_eV": -0.07, "rev-vdW-DF2_prefactor_over_the_top_at_300_°C_per_s": "2.1e+12", "log10_rate_constant_per_s": {"rev-vdW-DF2": [13.0, 13.1, 13.1], "r²SCAN+rVV10": [13.0, 13.1, 13.0], "optB88-vdW": [13.0, 13.1, 13.0], "RPBE": [13.0, 12.9, 12.8], "range": [0.0, 0.2, 0.3], "range_without_RPBE": [0.0, 0.0, 0.1]}}}, "in_rev-vdW-DF2": {"apart": {"HF*": "no bond to the slab", "O*": "O to 3 Ir", "F*": "F to 1 Ir", "OH*": "O to 2 Ir"}, "along_the_path": {"before": {"eV_against_the_top_on_the_structures_mesh": -0.2, "parting_F1–H2_Å": 0.95, "forming_H2–O3_Å": 1.88, "bonded": "O to 3 Ir"}, "top": {"eV_against_the_top_on_the_structures_mesh": 0.0, "parting_F1–H2_Å": 1.05, "forming_H2–O3_Å": 1.4, "bonded": "F to 1 Ir; O to 2 Ir"}, "after": {"eV_against_the_top_on_the_structures_mesh": -0.28, "parting_F1–H2_Å": 1.55, "forming_H2–O3_Å": 1.02, "bonded": "F to 1 Ir; O to 2 Ir"}}, "at_the_top": {"bonds_to_the_slab_Å": {"F1–Ir(s)": [2.29], "O3–Ir(s)": [2.04, 2.05]}, "own_bonds_Å": {"F1–H2": 1.05}, "bader_charge_e": -0.87, "bader_charges_e": {"F1": -0.69, "H2": 0.68, "O3": -0.87}, "work_function_eV": {"clean": 5.75, "with_it": 5.88}, "d_band_centre_of_the_bonded_atoms_when_clean_eV": -2.13, "largest_move_of_a_slab_atom_Å": 0.06, "wavenumbers_cm-1": "206i 119 163 316 321 470 1018 1126 1843", "structure_Å": "F1 0.00 0.00 2.27; H2 0.00 -1.04 2.14; O3 0.01 -2.29 1.52; Ir(s) -0.01 0.44 0.02; Ir(s) -1.39 -1.98 0.05; Ir(s) 1.39 -1.98 0.05"}}, "notes": ["In rev-vdW-DF2 the top lies below the reactants or the products, so the barrier is only the rise to the higher of those."], "notes_on_the_results": {"doubts": ["The minimum just after the top lies 0.41 eV below the products apart, so the way back from there is that much higher."]}, "run_times": ["a search for a fragment's poses with the learned potential PET-MAD (98 atoms): 159 s on 16 vCPUs (AMD EPYC).", "a search for a step's saddles with the learned potential PET-MAD (99 atoms): 1,221 s on 16 vCPUs (Intel Xeon).", "rev-vdW-DF2 search for a saddle and its ends in our DFT code, with the learned potential PET-MAD choosing the steps (99 atoms): 657 s on 16 vCPUs (AMD EPYC).", "rev-vdW-DF2 relaxation of a slab in our DFT code (96 atoms): 58 s on 16 vCPUs (AMD EPYC).", "rev-vdW-DF2 single point on a slab in our DFT code, with a search for lower electronic states, 3 runs (96 to 99 atoms): 30 to 535 s each on 16 vCPUs (AMD EPYC).", "r²SCAN+rVV10 single point on a slab in our DFT code, with a search for lower electronic states, 2 runs (96 to 99 atoms): 206 to 351 s each on 16 vCPUs (AMD EPYC).", "optB88-vdW single point on a slab in our DFT code, with a search for lower electronic states, 2 runs (96 to 99 atoms): 52 to 93 s each on 16 vCPUs (AMD EPYC).", "RPBE single point on a slab in our DFT code, with a search for lower electronic states, 2 runs (96 to 99 atoms): 39 to 67 s each on 16 vCPUs (AMD EPYC).", "searches for saddles and their ends with a learned potential, and not DFT (99 atoms): 8 s on one shared H100.", "rev-vdW-DF2 force constants of an adsorbate by finite differences in our DFT code (99 atoms): 591 s on 16 vCPUs (AMD EPYC)."]}